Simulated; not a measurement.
{"formula": "CdPa4O10", "space_group": "I4/m", "property": "plasma frequency and Fermi velocity", "method": {"name": "r²SCAN", "program": "The DFT code and BoltzTraP2 26.3.1", "known_error": "In our tests on 28 metals, its plasma frequencies missed the measured ones by 13% in the median and were mostly too high, most of all in the magnets Fe and FeSn, at 1.7 and 2.6 times the measured."}, "notes": ["BoltzTraP2 interpolated the bands from 3162 irreducible k-points. The sums over the Fermi surface are at 300 K, without spin–orbit coupling. The plasma frequency is Drude's, unscreened. All electrons are taken to have one mean free path λ, which isn't calculated. Correlations that make electrons heavier are left out.", "In reality an actinide's 5f bands are much changed by spin–orbit coupling and by correlation, which are left out, so these figures are only a rough guide wherever those bands reach the Fermi level.", "These are the figures of the magnetic order that is given, and can change much with that order.", "The remaining notes are on the crystal's structure and ground state.", "Few compounds of Pa have been made, so a missing competing phase is likelier than usual.", "A partly filled 5f shell has several states in r²SCAN, and a calculation can end in one that is up to 0.1 eV per atom above the lowest, with another gap and another ranking of the magnetic orders.", "r²SCAN can give a metal moments that are too large, or that the real one lacks, and can choose the wrong order."], "caution": "The crystal's structure or ground state is in some doubt; see the notes after the results.", "structure": {"cell": {"a": 8.569, "c": 5.421}, "sites": [["Cd", "2a", 0, 0, 0], ["Pa", "8h", 0.203, 0.3988, 0], ["O", "4d", 0, 0.5, 0.25], ["O", "16i", 0.1016, 0.2081, 0.2574]], "relaxed_in": "r²SCAN", "starting_structure": "a calculated one from the Alexandria database"}, "values": {"plasma_frequency_eV": 0.73, "rms_fermi_velocity_1e5_m_per_s": 0.89, "resistivity_times_mean_free_path_1e-16_ohm_m2": 91.7, "lowest_plasma_frequency_eV": 0.59, "highest_plasma_frequency_eV": 0.79, "resistivity_times_mean_free_path_along_best_axis_1e-16_ohm_m2": 77.7, "resistivity_times_mean_free_path_along_worst_axis_1e-16_ohm_m2": 143, "spin_polarisation_of_current_percent": 100}, "ground_state": {"method": "r²SCAN", "program": "dft", "energy_above_hull_meV_per_atom": 36, "magnetic_order": "ferromagnetic"}, "notes_on_the_results": {"notes": ["The plasma frequency is 0.79 eV in the ab plane and 0.59 along c, with a root mean square of 0.73.", "The resistivity times λ is 77.7 × 10⁻¹⁶ Ω m² in the ab plane and 143 along c, with a harmonic mean of 91.7.", "The mean plasma frequency is 0.73 eV for the majority spin and 0.01 eV for the minority spin, which add in squares. In these sums the two spins have 0.34 and 0.00 states per eV and atom. With one relaxation time, the current's spin polarisation is 100%, in favour of the majority spin.", "The remaining notes are on the crystal's structure and ground state.", "The ground state's moments on protactinium are the spins alone, without the orbital moments that spin–orbit coupling brings. The real moments on protactinium, and their order, may be quite different, or they may vanish.", "r²SCAN puts the filled 5f levels of protactinium too high and the empty ones too low, which can close a gap, and then makes its magnetic order unreliable. Such salts are usually insulators, so the real crystal may well have a gap.", "Spin–orbit coupling takes the ground state's density of states at the Fermi level from 0.36 to 0.47 per eV per atom.", "Spin–orbit coupling takes the ground state's largest spin moment from 0.40 to 0.26 μB."]}, "run_times": {"this_property": ["r²SCAN single point with band energies, 11 runs (15 atoms, 640 k-points, spin-polarised): from 30 s (bands at 56 k-points) to 2.1 min (bands at 320 k-points) on 16 vCPUs (Intel Xeon), summing to 14 min.", "BoltzTraP2, band interpolation and Boltzmann transport, 5 runs (15 atoms, 12 bands): from 4 s (56 irreducible k-points) to 77 s (3,162 irreducible k-points) on 4 vCPUs (AMD EPYC), summing to 1.7 min.", "Together these used 3.9 vCPU-hours."]}}